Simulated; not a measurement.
{"formula": "MnTeF2", "space_group": "R-3m", "property": "magnetic ground state among collinear orders", "method": {"name": "r²SCAN+U+rVV10 (U = 1.7 eV on Mn)", "program": "dft", "known_error": "On oxides and halides with a U in our tests, it told rightly whether a magnet has a net moment or is an antiferromagnet in 158 of 184, missed measured ordered moments by 0.3 μB on average, and gave an order to 10 of 11 that really have none. Its competing phases and elements may have used any of our builds. Put on one zero, their energies agreed within 0.13 meV per atom in nine of ten, but about one magnetic run in fifty ended in another state."}, "notes": ["The moments are spins alone, and a site's is that within a sphere whose radius is about 0.4 of its atom's shortest bond.", "The values with spin–orbit coupling rest on a further run, with no atom moved and the spins started along c. All the others leave it out.", "The polarisation is averaged over about 0.1 eV.", "Moments that are too large can reverse the polarisation's sign, as they do in iron."], "caution": "Some of these results are doubtful; see the notes after them.", "structure": {"cell": {"a": 3.231, "c": 27.246}, "sites": [["Mn", "3a", 0, 0, 0], ["Te", "3b", 0, 0, 0.5], ["F", "6c", 0, 0, 0.3698]], "relaxed_in": "r²SCAN+U+rVV10 (U = 1.7 eV on Mn)", "starting_structure": "a calculated one from the Alexandria database"}, "values": {"magnetic_order": "ferromagnetic", "kind_of_order_is_decided_in_this_method": false, "net_moment_μB_per_formula_unit": 5.0, "magnetisation_T": 0.71, "site_moments_μB": {"Mn": 4.26, "F": 0.09}, "spin_polarisation_at_fermi_level_percent": 2, "with_spin_orbit": {"sizes_of_spin_moments_μB": {"Mn": 4.26}, "net_spin_moment_μB_per_formula_unit": 4.91}, "without_it_on_the_same_k_points": {"sizes_of_spin_moments_μB": {"Mn": 4.26}, "net_spin_moment_μB_per_formula_unit": 4.89}, "list_of_orders": [{"order": "parallel spins", "energy_meV_per_magnetic_atom": 0}, {"order": "spins opposed in none of the Mn–Mn pairs at 3.23 Å, none at 5.59 Å and all at 9.30 Å", "energy_meV_per_magnetic_atom": 0.1}, {"order": "spins opposed in 1/3 of the Mn–Mn pairs at 3.23 Å, 2/3 at 5.59 Å and 1/6 at 9.30 Å", "energy_meV_per_magnetic_atom": 4.2}, {"order": "spins opposed in 2/3 of the Mn–Mn pairs at 3.23 Å, 1/3 at 5.59 Å and 1/3 at 9.30 Å", "energy_meV_per_magnetic_atom": 6.4}]}, "ground_state": {"method": "r²SCAN+U+rVV10", "program": "dft", "energy_above_hull_meV_per_atom": 252}, "notes_on_the_results": {"notes": ["By their coarse meshes of k-points, the list's energies can be several meV off.", "In a separate calculation of its elastic constants at 0 K, a strain lowered the structure's energy, so it came out mechanically unstable. These values are for it undistorted.", "The magnetic order is undecided, since the lowest states are too close to rank with confidence. One of them has opposed spins and no net moment, and the values are for another.", "This is the lowest state found from six collinear starts. The list's distances and energies, per Mn, are from rougher runs with fewer k-points, on the structure relaxed from parallel spins. With the two compared states relaxed and with the full k-points, the best other state lies within 0.1 meV per Mn of it. The list leaves out further states, from +6.7 up.", "The electrons with a U may settle in several states, and this is the lowest that a search found in this cell.", "The crystal comes out as a metal with its U, which suits insulators: a U favours moments, and an order of charges or orbitals that would open a gap can be missed."]}}